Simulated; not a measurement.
{"material": "amorphous Sb₃₃Ag₁₁S₃₉Te₁₇", "nominal_atomic_percent": {"Ag": 11.0, "S": 39.0, "Sb": 33.0, "Te": 17.0}, "how_its_cells_were_made": "The learned potential PET-MAD-S 1.6 cooled 6 melts of about 100 atoms (starting temperature 1300 to 1600 K) at 14 to 17 K/ps, under 1 GPa and with its pressure corrected to DFT's, to 45% of their starting temperature, and then to 300 K in a few ps. VASP, in r²SCAN+rVV10 without spin, then relaxed each glass's atoms and volume at 0 K. The melts were cooled under a load, which was chosen to bring six trial glasses near their measured densities. So fast a quench leaves more disorder than a real glass has, and the composition may really crystallise or unmix.", "cell": "Number 4 of 6. One cell's values scatter about the glass's.", "atoms_in_the_cell": {"Ag": 11, "S": 39, "Sb": 33, "Te": 17}, "structure": {"method": "A learned potential's quench, last relaxed in r²SCAN+rVV10 by our DFT code.", "cubic_cell_side_angstrom": 14.129, "positions_angstrom": {"Ag": [[12.06, 2.73, 10.55], [11.55, 13.5, 7.95], [8.41, 9.74, 3.47], [12.38, 11.92, 10.18], [9.45, 6.68, 2.29], [10.42, 9.14, 7.28], [11.63, 3.0, 4.41], [0.73, 8.46, 0.4], [13.58, 7.68, 8.05], [6.03, 5.54, 8.98], [6.84, 7.25, 3.4]], "S": [[11.19, 7.2, 13.45], [0.18, 2.54, 1.89], [3.41, 10.81, 12.52], [3.32, 11.81, 5.69], [6.35, 10.59, 10.73], [11.77, 11.78, 2.36], [11.83, 1.89, 8.09], [1.84, 13.89, 0.24], [7.15, 5.54, 11.44], [7.46, 6.63, 0.88], [11.25, 8.17, 3.1], [4.62, 7.48, 10.29], [3.74, 6.82, 1.63], [2.21, 0.7, 4.16], [6.38, 1.73, 11.07], [9.72, 10.72, 5.38], [11.18, 4.09, 0.97], [4.06, 4.12, 10.06], [5.08, 1.24, 1.84], [6.44, 12.14, 0.26], [11.59, 10.88, 12.67], [9.27, 0.25, 6.24], [0.09, 6.26, 1.36], [12.5, 0.22, 0.02], [0.27, 12.98, 11.06], [5.75, 0.41, 5.06], [6.72, 13.52, 8.46], [8.05, 13.27, 3.08], [7.73, 3.05, 0.49], [3.74, 11.92, 9.09], [9.16, 9.88, 1.05], [0.57, 8.04, 4.37], [5.53, 6.62, 6.77], [2.67, 0.95, 10.55], [3.04, 2.96, 13.76], [11.29, 0.92, 3.21], [11.9, 7.11, 6.23], [8.89, 8.82, 11.66], [6.69, 9.75, 7.3]], "Sb": [[11.44, 8.76, 11.42], [8.61, 11.21, 11.55], [1.67, 13.28, 9.07], [12.89, 6.46, 3.85], [5.63, 13.07, 2.58], [4.38, 9.24, 1.34], [8.79, 12.36, 0.86], [5.4, 3.82, 12.11], [1.01, 11.29, 12.97], [2.66, 9.09, 9.54], [1.07, 11.03, 5.46], [10.53, 1.52, 0.72], [5.99, 7.7, 12.3], [11.73, 9.66, 0.93], [4.63, 1.83, 9.29], [4.32, 8.81, 6.78], [3.51, 0.34, 6.2], [2.24, 3.16, 4.07], [8.65, 0.92, 8.55], [4.81, 12.42, 11.26], [7.34, 12.81, 6.14], [10.78, 5.12, 7.28], [7.73, 2.8, 4.78], [0.73, 1.87, 13.68], [9.19, 4.55, 13.31], [0.11, 2.12, 7.77], [7.71, 7.8, 6.27], [13.46, 0.16, 2.41], [12.91, 5.38, 13.7], [2.46, 6.79, 5.29], [5.97, 4.69, 1.19], [11.99, 10.71, 4.57], [4.08, 0.75, 13.8]], "Te": [[3.41, 3.28, 6.65], [7.51, 3.37, 7.56], [0.48, 8.72, 11.71], [9.63, 4.88, 4.49], [12.44, 5.72, 9.81], [13.95, 3.83, 5.53], [9.93, 2.12, 11.96], [0.22, 10.38, 8.14], [5.62, 9.66, 3.86], [1.9, 10.46, 1.87], [3.52, 6.61, 13.31], [0.41, 3.86, 10.04], [2.05, 6.6, 8.07], [13.23, 13.19, 5.66], [10.01, 11.41, 9.0], [9.13, 7.02, 8.64], [5.7, 4.65, 4.0]]}}, "density": {"method": "The volume that VASP's r²SCAN+rVV10 gave after the learned potential's quench.", "known_error": "It was about 4% under the measured density in 32 chalcogenide glasses and films.", "g_per_cm3": 5.08}, "thermal_conductivity": {"method": "Calculated by the harmonic theory of Allen and Feldman, in r²SCAN+rVV10 without spin, by our plane-wave PAW DFT code. That relaxed the cell's atoms again at its volume, to 0.003 eV/Å, and found its force constants by perturbation theory, at 420 eV and Γ. They were interpolated to 4×4×4 wavevectors, with the long-ranged forces of the Born charges. A mode's diffusivity sums its couplings to the others by the heat flux, and we gave that sum's delta function a Gaussian's standard deviation of 0.37 meV, which is four spacings of the lower half of the modes. The modes have Bose–Einstein statistics, and the structure is frozen at every temperature. Anharmonicity, the long free paths of sound waves, any electrons' heat and a film's interfaces are left out.", "known_error": "It usually reads low, and it failed its check on changes. For about 35 chalcogenide glasses and films at room temperature, it gave a median of about 0.75 of the measured value, and 0.6 to 1.15 for eight in ten. Most bulk selenides read about 0.7, as did Ge₂Sb₂Te₅, the best-measured film, while one laboratory's films and two Te-rich glasses mostly read high. It followed the changes among bulk Ge–Ga–Se glasses, but among like tellurides it did worse than assuming none. Other temperatures are unchecked, and many such glasses soften or crystallise below 600 K.", "at_300_k_w_per_m_k": 0.179, "along_x_y_and_z_at_300_k_w_per_m_k": [0.194, 0.162, 0.18], "by_temperature_w_per_m_k": {"100 K": 0.155, "150 K": 0.168, "200 K": 0.174, "250 K": 0.177, "300 K": 0.179, "400 K": 0.181, "500 K": 0.182, "600 K": 0.182}}, "run_times": ["r²SCAN+rVV10 relaxation, perturbation theory with a field and Allen–Feldman sums in our DFT code (100 atoms): 3,269 s on 16 vCPUs (AMD EPYC)."]}